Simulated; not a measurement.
{"title": "On bare monoclinic ZrO₂(-111), In(CH₃)₃ converts the oxide: one Zr atom leaves with CH₃ ligands, and the rest of the reagent stays", "sort": "conversion", "process": "A model of a step in thermal atomic layer etching. Materials and reagents are varied systematically, so this pair needn't be a known or workable etch.", "surface": "bare monoclinic ZrO₂(-111). The reacting atom is one of the top Zr atoms, chosen for its low coordination. It starts with 6 O as neighbours.", "notation": "Each energy is that of its equation's right side less the left, so it's negative where energy is released. What isn't in square brackets is a gas.", "series": [{"series": "On oxides, In(CH₃)₃ converts the oxide: a metal atom leaves with CH₃ ligands, and the rest of the reagent stays", "what_changes": "the surface", "here": "bare monoclinic ZrO₂(-111)"}, {"series": "On bare monoclinic ZrO₂(-111), a reagent converts the oxide: one Zr atom leaves with CH₃ ligands, and the rest of the reagent stays", "what_changes": "the reagent", "here": "In(CH₃)₃"}, {"series": "On bare monoclinic ZrO₂(-111), M(CH₃)₃ converts the oxide: one Zr atom leaves with CH₃ ligands, and the rest of the reagent stays", "what_changes": "the central atom M", "here": "In"}], "method": {"slab": "The slab was cut from the bulk crystal, with 3 trilayers, of which the lowest is held. Its back is bare and relaxed. For this record DFT relaxed all but the 36 held atoms of the slab's 108 (Zr₃₆O₇₂), in a periodic cell of 11.97 by 12.18 Å at 114° (1.33 nm²) that is 27.5 Å high.", "dft": "Plane-wave PAW DFT in our DFT code, with a cutoff of 570 eV (around which the plane waves fade out), the Γ point alone, Gaussian smearing of 0.02 eV and a dipole correction. Each gas is one molecule in a box, at the same cutoff. Structures were converged on r²SCAN+rVV10's own forces, to 0.03 eV/Å unless a doubt says otherwise, by our optimiser, in which a learned potential only chooses the next point. Each energy is then a single point with a search for lower electronic states, magnetic ones included. The values in HSE06-D3(BJ), rev-vdW-DF2, RPBE and ωB97M-V are such single points on r²SCAN+rVV10's structures, and not those methods' own minima or saddles. RPBE has no dispersion term, so can put a state that dispersion binds, as it does a large adsorbed molecule, far too high.", "search": "Each changed surface was searched with the potential PET-MAD-S 1.6, learned from r²SCAN without spin, with D3(BJ) added, in 480 relaxations from random starts, short hot dynamics, ligands placed anew and hops of anions. Only forms in which every ligand is whole and bonded to some metal atom or the new centre, and no other metal atom has moved by over 1.6 Å, were counted. Those counts include a deeper search, from new starts and with more moves of anions, for the surface with 2 In in place of its Zr atom, and 2 CH₃ adsorbed. Molecules' shapes and spins were searched with the learned potential OrbMol-v2. DFT relaxed the lowest one or few of each, and its own lowest is given. A lower form may exist."}, "known_errors": ["This sort of step hasn't been checked against measurements on surfaces.", "A search with twice the effort and another seed led DFT to a form of one of the changed surfaces over 0.1 eV lower in 11 of 46 repeated cases (by up to 1.33 eV). Those repeats were made without any deeper search. On halides, slabs with 1.5 to 2.1 times the atoms changed 12 cases' energies by 0.076 eV on average (2.1% of their mean size), and by at most 0.22. VASP, on the same structures and where it found the same total moments, changed 26 cases' energies by 0.035 eV on average (1.3% of their mean size), and by at most 0.18. A finer k-mesh changed 24 cases' energies by 0.007 eV on average (0.2% of their mean size), and by at most 0.08.", "With two or more ligands on the atom, one search alone can miss a far lower form. ", "Molecules and crystals passed our check of the changes between like cases, against measured or tabulated enthalpies, which include the vibrations that these energies lack. r²SCAN+rVV10's mean errors, with their shares of the enthalpies' mean size, were 0.17 eV (5%) for 19 sublimations of halides, 0.10 eV (9%) for 13 gaseous dimers and adducts, 0.31 eV (33%) for 9 gas reactions that each exchange two to four F for Cl (half of it from InF₃ alone) and 0.33 eV (35%) for 4 reactions that form gaseous acetylacetonates. In the first two groups its values mostly lie above the enthalpies. On r²SCAN+rVV10's structures the four shares were 4, 8, 50 and 52% in HSE06-D3(BJ); 11, 10, 39 and 46% in rev-vdW-DF2; 43, 42, 41 and 53% in RPBE; 4, 5, 35 and 24% in ωB97M-V.", "Energies are electronic ones, extrapolated to no smearing, with no zero-point, thermal or entropy terms and no spin–orbit coupling. They hold for this slab and coverage, and the slab's size wasn't varied for this case.", "These are differences between minima. No barrier was calculated, nor any decomposition of the ligands, and each gas is the one written molecule, though some would condense or form larger ones.", "A conversion counts from the free reagent and the bare surface, so it includes the binding of all that stays. The merely adsorbed reagent may lie far lower, so a negative value doesn't show that the oxide is etched."], "values": [{"quantity": "energy of the conversion", "definition": "[the starting surface] + 2 In(CH₃)₃ → [the surface with 2 In in place of its Zr atom, and 2 CH₃ adsorbed] + Zr(CH₃)₄", "eV": {"r²SCAN+rVV10": 2.56, "HSE06-D3(BJ)": 2.77, "rev-vdW-DF2": 3.1, "RPBE": 3.88, "ωB97M-V": 2.9}, "agreement": "The 4 methods with dispersion agree on the sign, and span 0.54 eV, or 21% of r²SCAN+rVV10's value. RPBE, without dispersion, has the same sign as r²SCAN+rVV10."}], "notes": ["In the search for the surface with 2 In in place of its Zr atom, and 2 CH₃ adsorbed, the learned potential met a form 0.49 eV below its own lowest, in which a ligand broke up or bonded to another atom than a metal's, and which DFT didn't calculate. That form was passed over, so the state may be metastable."], "states": {"about": "All of these are r²SCAN+rVV10's, unless a key names another method. An atom's number is its place in the cell, and a bonded neighbour is any atom within about 1.3 times the sum of the covalent radii. A slab's gap and edges are those of the whole thin slab at its k-points, surface states and underside included, so they aren't the material's own. Where a molecule has no bound empty level, its LUMO is a state of its box. The dipole is the whole cell's, and is positive where its positive end is on top. Numbers differ from state to state. Positions are those of the reacting atom, its ligands and their bonded neighbours, or of the atoms around a vacancy, with the vacuum along +z.", "each": [{"state": "the starting surface", "formula": "Zr₃₆O₇₂", "bonded_neighbours_Å": {"Zr99": "O106 1.98, O75 2.00, O96 2.13, O78 2.26, O105 2.27, O102 2.28"}, "bonds_that_tie_it_to_the_surface_Å": {"Zr99": [1.98, 2.0, 2.13, 2.26, 2.27, 2.28]}, "bader_charges_e": {"Zr99": 2.65}, "gap_eV": {"r²SCAN+rVV10": 4.17, "HSE06-D3(BJ)": 5.26}, "band_edges_from_the_vacuum_eV": {"r²SCAN+rVV10": {"highest_filled": -6.88, "lowest_empty": -2.71}, "HSE06-D3(BJ)": {"highest_filled": -7.57, "lowest_empty": -2.31}}, "dipole_e_Å": 0.0, "positions_Å": "O75 -0.26 2.79 12.31; O78 -3.07 3.64 12.66; O96 0.11 5.24 13.88; Zr99 -1.19 3.55 13.91; O102 -2.42 1.66 14.27; O105 -2.34 5.45 14.36; O106 0.34 2.67 14.81"}, {"state": "In(CH₃)₃", "formula": "InC₃H₉", "bonded_neighbours_Å": {"In1": "C2 2.17, C6 2.17, C10 2.17"}, "bader_charges_e": {"In1": 1.23, "C10": -0.38}}, {"state": "the surface with 2 In in place of its Zr atom, and 2 CH₃ adsorbed", "formula": "In₂Zr₃₅C₂H₆O₇₂", "other_starts_relaxed_by_dft_lie_higher_by_eV": [0.1, 0.16, 0.23, 0.36], "bonded_neighbours_Å": {"In108": "O75 2.09, O96 2.12, O105 2.15, O78 2.19, O104 2.19", "In109": "O105 2.14, O101 2.24, C110 2.16, C114 2.16"}, "bonds_that_tie_it_to_the_surface_Å": {"In108": [2.09, 2.12, 2.15, 2.19, 2.19], "In109": [2.14, 2.24]}, "ligands'_bonds_to_metal_atoms_Å": ["CH₃: C110–In109 2.16", "CH₃: C114–In109 2.16"], "bader_charges_e": {"In108": 1.96, "In109": 1.44, "C110": -0.39, "C114": -0.39, "sum over the ligands": -0.77}, "gap_eV": {"r²SCAN+rVV10": 4.09, "HSE06-D3(BJ)": 5.04}, "band_edges_from_the_vacuum_eV": {"r²SCAN+rVV10": {"highest_filled": -6.5, "lowest_empty": -2.41}, "HSE06-D3(BJ)": {"highest_filled": -7.06, "lowest_empty": -2.02}}, "dipole_e_Å": 0.24, "positions_Å": "O75 -0.16 2.79 12.27; O78 -3.07 3.61 12.71; O96 0.18 5.39 14.04; O101 -2.49 1.48 14.47; O104 -2.35 5.55 14.34; O105 0.27 2.59 14.86; In108 -1.18 3.78 13.80; In109 -1.13 1.71 16.23; C110 -1.90 3.45 17.25; H111 -1.08 3.96 17.75; H112 -2.64 3.16 17.99; H113 -2.36 4.15 16.56; C114 -0.73 -0.35 16.75; H115 -0.92 -0.46 17.82; H116 -1.37 -1.08 16.25; H117 0.31 -0.60 16.55"}, {"state": "Zr(CH₃)₄", "formula": "ZrC₄H₁₂", "bonded_neighbours_Å": {"Zr1": "C2 2.22, C14 2.22, C6 2.22, C10 2.22"}, "bader_charges_e": {"Zr1": 2.2, "C2": -0.52, "C6": -0.52, "C10": -0.52, "C14": -0.52}, "homo_lumo_gap_eV": {"r²SCAN+rVV10": 4.87, "HSE06-D3(BJ)": 5.87}, "positions_Å": "Zr1 8.89 8.48 8.86; C2 8.37 10.13 7.47; H3 7.46 9.90 6.90; H4 8.20 11.07 8.02; H5 9.17 10.31 6.75; C6 10.84 7.61 8.26; H7 10.77 6.52 8.14; H8 11.19 8.03 7.32; H9 11.61 7.80 9.02; C10 7.32 6.92 8.77; H11 7.73 5.96 8.41; H12 6.87 6.74 9.75; H13 6.51 7.20 8.08; C14 9.03 9.27 10.92; H15 8.90 10.36 10.95; H16 8.26 8.83 11.57; H17 10.00 9.04 11.37"}]}, "run_times": ["r²SCAN+rVV10 relaxation in our DFT code, with the learned potential PET-MAD choosing the steps, 6 runs (108 to 117 atoms): 32 to 230 s each on 16 vCPUs (AMD EPYC, Intel Xeon).", "r²SCAN+rVV10 single point in our DFT code, with a search for lower electronic states, 6 runs (108 to 117 atoms): 66 to 253 s each on 16 vCPUs (AMD EPYC, Intel Xeon, Intel Xeon 6975P-C, Intel Xeon Platinum 8375C).", "search for low forms with the learned potential PET-MAD and D3(BJ), 3 runs (111 to 117 atoms): 2,020 to 4,344 s each on 16 vCPUs (AMD EPYC, Intel Xeon).", "search for low forms with the learned potential PET-MAD and D3(BJ), 2 runs (108 to 111 atoms): 1,792 to 2,085 s each on 32 vCPUs (AMD EPYC, Intel Xeon).", "rev-vdW-DF2 single point in our DFT code, with a search for lower electronic states, 2 runs (108 to 117 atoms): 32 to 88 s each on 16 vCPUs (AMD EPYC, Intel Xeon 6975P-C).", "RPBE single point in our DFT code, with a search for lower electronic states, 2 runs (108 to 117 atoms): 24 to 61 s each on 16 vCPUs (AMD EPYC, AMD EPYC 9755).", "HSE06-D3(BJ) single point in our DFT code, with a search for lower electronic states (108 atoms): 20 s on one H200.", "ωB97M-V single point in our DFT code, with a search for lower electronic states (108 atoms): 36 s on one H200.", "search for a molecule's low forms with the learned potential OrbMol-v2, 2 runs (13 to 17 atoms): 16 to 33 s each on 8 vCPUs (AMD EPYC).", "r²SCAN+rVV10 relaxation of a molecule in our DFT code, with the learned potential OrbMol-v2 choosing the steps, 2 runs (13 to 17 atoms): 21 to 104 s each on 16 vCPUs (AMD EPYC).", "r²SCAN+rVV10 single point of a molecule in our DFT code, with a search for lower electronic states, 2 runs (13 to 17 atoms): 53 to 111 s each on 8 vCPUs (AMD EPYC).", "rev-vdW-DF2 single point of a molecule in our DFT code, with a search for lower electronic states, 2 runs (13 to 17 atoms): 32 to 59 s each on 8 vCPUs (AMD EPYC).", "RPBE single point of a molecule in our DFT code, with a search for lower electronic states, 2 runs (13 to 17 atoms): 19 to 34 s each on 8 vCPUs (AMD EPYC).", "HSE06-D3(BJ) single point of a molecule in our DFT code, with a search for lower electronic states, 2 runs (13 to 17 atoms): 13 to 15 s each on one H200.", "ωB97M-V single point of a molecule in our DFT code, with a search for lower electronic states, 2 runs (13 to 17 atoms): 17 to 29 s each on one H200.", "HSE06-D3(BJ) single point in our DFT code, with a search for lower electronic states (117 atoms): 24 s on one H100.", "ωB97M-V single point in our DFT code, with a search for lower electronic states (117 atoms): 52 s on one H100."]}